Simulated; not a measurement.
{"material": "ZrSi₂ on GaSb(110)", "family": "semiconductors under one contact", "design": {"semiconductor": "GaSb", "face": "(110)", "contact": "ZrSi2"}, "name": "ZrSi₂ on GaSb(110)", "semiconductor": "GaSb", "semiconductor_face": "(110)", "contact": "ZrSi2", "contact_structure": "C49", "contact_space_group": "Cmcm", "spin": "none, so any magnetic order is left out", "terminating_element": null, "segregated_element": null, "method": "Periodic cells of alternating semiconductor and contact, each with two interfaces and its own orientation of the contact, which takes the strain. The learned potential PET-MAD chose each cell's endings and arrangement. Our DFT code then relaxed all but the semiconductor's middle in r²SCAN (PAW, 480 eV). A barrier joins r²SCAN's Fermi level to the bulk's HSE06 band edges through the electrostatic potential in that middle, with spin–orbit coupling in the valence edge. It and the interface energy are means of the cell's two interfaces. The interface energy is against the bulk semiconductor and the strained contact, whose strain energy is the learned potential's, at the chemical potentials given, which are in the middle of any range that is left free, and against the pure element for any added atoms. That with no reservoir has each cell at the potentials that favour it least, of those that the two crystals allow. A relaxation has settled once its forces are under 0.12 eV/Å and the next step promises under 0.03 eV, or once they are under 0.35 eV/Å and two steps have gained under 0.03 eV.", "check_against_measurements": {"summary": "The calculated electron barriers were compared with 84 published values, for cleanly laid metals and a few silicides on 16 semiconductors, and their difference between two semiconductors under one contact was 0.42 eV off (root mean square), or 0.38 eV without two partly finished cases. Diamond, SiC, GaN and ZnO were then set aside, as their barriers had been 0.6 to 1.2 eV off in separate checks of changing the contact, and on the other eleven it was 0.30 eV off, against 0.58 eV for predicting none, with barriers that were 0.16 eV too low on average, and nearly 0.4 eV on ZnS, ZnTe and CdTe. The difference between two contacts on one III–V crystal was worse than predicting none, and so was that between two nitrides or other such compounds on Si or Ge. On Ge, counting a later comparison, six of the seven contacts that were calculated under 0.35 eV measure 0.49 to 0.60. The ordered alloys, InAs, GaSb, AlSb, AlP, BP, BAs, BeTe, CdSe, the polar faces of CdS, compound contacts on any of these but Si and Ge, hole barriers, interface energies and the effect of changing the face are unchecked.", "properties": {"electron barrier": {"bar": "missed, with an error in a change of 0.42 eV, against a bar of 0.40 and 1.50 for predicting no change, once two partly finished cases are counted", "least_change_taken_as_resolved": "0.45 eV"}}, "failed": {"a barrier's change between two contacts on one III–V crystal": "an error in a change of 0.22 eV, against a bar of 0.40 and 0.17 for predicting no change", "a barrier's change between two nitrides or other such compounds on Si or Ge": "an error in a change of 0.36 eV, against a bar of 0.40 and 0.26 for predicting no change"}}, "notes": ["every interface is clean and at 0 K; the search lets the outer 3 to 4 Å of each crystal mix, which for a reactive metal can take up most or all of the contact, as that may be only 11 Å thick", "the search is short and can miss the lowest arrangement, and the barriers have no image lowering or band bending", "the k-mesh is shifted to leave out the zone's centre, so states at a band's very edge aren't sampled; a negative barrier means that the Fermi level lies in the band, and its size is rough", "VASP supplied the band edges' small steps from the k-mesh to the true extrema, and the spin–orbit shift"], "caution": "Some of these results are doubtful; see the notes after them.", "electron_barrier_eV": 0.34, "hole_barrier_eV": 0.2, "hse06_band_gap_eV": 0.54, "interface_energy_J_per_m2": 0.68, "interface_energy_with_no_reservoir_J_per_m2": 1.32, "values_are": "means over the cells", "cells_without_a_result": 0, "barrier_standard_error_eV": 0.08, "barrier_standard_error_is": "from the 0.14 eV by which such a contact's cells usually scatter", "chemical_potentials_against_the_elements_eV": {"Ga": -0.23, "Sb": -0.23, "Zr": -0.99, "Si": -0.5}, "cells": [{"contact_face": "(010)", "contact_strains_percent": [1.8, -3.5], "area_angstrom2": 79.8, "formula": "Ga39Sb39Si60Zr36", "electron_barrier_eV": 0.49, "hole_barrier_eV": 0.05, "interface_energy_J_per_m2": 0.58, "k_mesh": [4, 4, 1], "largest_force_eV_per_angstrom": 0.099, "relaxation_settled": true, "thickest_mixed_layer_angstrom": 0.0, "contact_atoms": 96, "contact_atoms_over_3.6_angstrom_from_the_semiconductors": 74, "structure_from_the_learned_potential": {"lattice_angstrom": [[4.336, 6.132, 0.0], [-8.672, 6.132, 0.0], [-4.053, 3.251, 48.675]], "species": ["Zr", "Zr", "Zr", "Zr", "Zr", "Zr", "Si", "Si", "Si", "Si", "Si", "Si", "Si", "Si", "Si", "Si", "Si", "Si", "Zr", "Zr", "Zr", "Zr", "Zr", "Zr", "Sb", "Sb", "Ga", "Ga", "Ga", "Sb", "Ga", "Sb", "Ga", "Sb", "Sb", "Ga", "Sb", "Ga", "Sb", "Ga", "Sb", "Ga", "Ga", "Ga", "Sb", "Sb", "Sb", "Ga", "Sb", "Sb", "Sb", "Ga", "Ga", "Ga", "Sb", "Sb", "Sb", "Ga", "Ga", "Ga", "Sb", "Sb", "Sb", "Ga", "Ga", "Ga", "Sb", "Sb", "Sb", "Ga", "Ga", "Ga", "Sb", "Sb", "Sb", "Ga", "Ga", "Ga", "Sb", "Sb", "Sb", "Ga", "Ga", "Ga", "Ga", "Sb", "Sb", "Ga", "Sb", "Ga", "Ga", "Sb", "Ga", "Sb", "Ga", "Sb", "Sb", "Sb", "Ga", "Ga", "Ga", "Sb", "Zr", "Zr", "Zr", "Zr", "Zr", "Zr", "Si", "Si", "Si", "Si", "Si", "Si", "Si", "Si", "Si", "Si", "Si", "Si", "Zr", "Zr", "Zr", "Zr", "Zr", "Zr", "Si", "Si", "Si", "Si", "Si", "Si", "Si", "Si", "Si", "Si", "Si", "Si", "Zr", "Zr", "Zr", "Zr", "Zr", "Zr", "Si", "Si", "Si", "Si", "Si", "Si", "Si", "Si", "Si", "Si", "Si", "Si", "Zr", "Zr", "Zr", "Zr", "Zr", "Zr", "Si", "Si", "Si", "Si", "Si", "Si", "Si", "Si", "Si", "Si", "Si", "Si"], "cartesian_positions_angstrom": [[-2.853, 7.292, -19.487], [-4.98, 4.285, -19.486], [-5.73, 9.325, -19.485], [-7.854, 6.321, -19.48], [-2.065, 2.253, -19.467], [0.033, 5.221, -19.468], [-3.194, 9.876, -18.838], [-0.278, 7.808, -18.77], [2.579, 5.791, -18.758], [-2.514, 4.8, -18.476], [0.484, 2.688, -18.468], [-5.35, 6.808, -18.406], [-1.761, 8.86, -17.315], [-4.612, 10.883, -17.277], [1.147, 6.798, -17.158], [-1.019, 3.737, -17.003], [-3.925, 5.782, -16.732], [-6.784, 7.835, -16.732], [-3.596, 3.158, -16.407], [-1.349, 6.341, -16.383], [-0.684, 1.132, -16.383], [1.569, 4.322, -16.35], [-4.207, 8.436, -16.315], [-6.511, 5.181, -16.317], [-1.687, 8.724, -14.552], [-4.729, 11.065, -14.458], [0.822, 2.387, -14.282], [-3.454, 4.884, -14.211], [-1.882, 2.669, -14.166], [-0.252, 4.95, -13.971], [-4.204, 6.163, -12.182], [-6.573, 7.544, -12.102], [-4.386, 12.083, -11.943], [-2.112, 7.814, -11.812], [2.234, 7.653, -11.8], [0.025, 6.257, -11.729], [-4.304, 4.723, -9.854], [-6.53, 9.079, -9.859], [-4.383, 10.649, -9.738], [-2.178, 3.128, -9.724], [0.032, 4.573, -9.709], [-2.119, 9.319, -9.673], [-4.322, 6.148, -7.606], [4.308, 6.117, -7.603], [-6.519, 7.64, -7.611], [-2.137, 7.676, -7.586], [2.164, 7.687, -7.582], [0.027, 6.13, -7.571], [-4.336, 4.599, -5.42], [-4.336, 10.731, -5.42], [0.0, 4.599, -5.42], [-2.168, 9.198, -5.42], [-6.504, 9.198, -5.42], [-2.168, 3.066, -5.42], [-2.168, 7.665, -3.252], [-6.504, 7.665, -3.252], [-2.168, 1.533, -3.252], [-4.336, 6.132, -3.252], [-4.336, 12.264, -3.252], [0.0, 6.132, -3.252], [-4.336, 4.599, -1.084], [-4.336, 10.731, -1.084], [0.0, 4.599, -1.084], [-2.168, 9.198, -1.084], [-6.504, 9.198, -1.084], [-2.168, 3.066, -1.084], [-2.168, 7.665, 1.084], [-6.504, 7.665, 1.084], [-2.168, 1.533, 1.084], [-4.336, 6.132, 1.084], [4.336, 6.132, 1.084], [0.0, 6.132, 1.084], [-4.336, 4.599, 3.252], [-4.336, 10.731, 3.252], [0.0, 4.599, 3.252], [-2.168, 9.198, 3.252], [-6.504, 9.198, 3.252], [-2.168, 3.066, 3.252], [-2.168, 7.665, 5.42], [-6.504, 7.665, 5.42], [-2.168, 1.533, 5.42], [-4.336, 6.132, 5.42], [4.336, 6.132, 5.42], [0.0, 6.132, 5.42], [-2.15, 3.107, 7.569], [0.02, 4.626, 7.58], [-4.365, 10.69, 7.583], [-2.194, 9.198, 7.583], [-4.357, 4.602, 7.589], [-6.532, 9.157, 7.64], [0.056, 6.306, 9.628], [-2.062, 1.587, 9.72], [-4.318, 6.122, 9.787], [-2.187, 7.708, 9.765], [-4.344, 12.144, 9.784], [-6.56, 7.627, 9.85], [-4.408, 4.419, 11.876], [-0.048, 5.057, 11.91], [-1.719, 2.9, 12.022], [1.105, 2.466, 12.166], [-1.977, 8.714, 12.295], [-4.401, 11.136, 12.33], [-6.194, 5.397, 14.212], [1.841, 4.48, 14.24], [-0.422, 1.314, 14.267], [-3.97, 8.598, 14.303], [-1.1, 6.498, 14.32], [-3.294, 3.393, 14.371], [-6.528, 8.006, 14.687], [-3.639, 5.992, 14.866], [-0.742, 3.924, 14.922], [1.41, 6.978, 15.009], [-1.472, 9.046, 15.051], [-4.34, 11.085, 15.158], [0.752, 2.868, 16.407], [-5.108, 7.004, 16.413], [-2.193, 4.965, 16.483], [-0.015, 8.001, 16.61], [2.848, 5.981, 16.632], [-2.889, 10.049, 16.659], [-1.796, 2.419, 17.392], [0.327, 5.418, 17.393], [-7.595, 6.488, 17.402], [-2.568, 7.485, 17.402], [-4.703, 4.462, 17.403], [-5.444, 9.531, 17.406], [-1.456, 9.033, 19.534], [-3.628, 5.967, 19.547], [-4.35, 11.078, 19.534], [-6.517, 8.01, 19.552], [1.431, 6.988, 19.527], [-0.734, 3.921, 19.544], [-1.098, 6.477, 19.563], [-3.262, 3.414, 19.562], [-3.99, 8.522, 19.569], [-6.154, 5.459, 19.57], [1.792, 4.431, 19.567], [-0.374, 1.372, 19.566], [-0.013, 8.01, 21.708], [-2.182, 4.945, 21.718], [-2.904, 10.055, 21.711], [-5.073, 6.988, 21.724], [2.876, 5.967, 21.709], [0.708, 2.901, 21.723], [-2.542, 7.503, 22.508], [-4.714, 4.432, 22.508], [-5.433, 9.547, 22.509], [-7.605, 6.476, 22.51], [0.348, 5.459, 22.509], [-1.823, 2.388, 22.508], [-1.097, 6.481, 24.084], [-3.269, 3.409, 24.084], [-3.986, 8.524, 24.085], [-6.158, 5.452, 24.086], [1.796, 4.436, 24.085], [-0.378, 1.363, 24.085], [-3.628, 5.966, 24.871], [-1.459, 9.033, 24.892], [-6.517, 8.009, 24.871], [-4.348, 11.075, 24.892], [-0.737, 3.922, 24.865], [1.431, 6.989, 24.889], [-2.546, 7.495, 27.03], [-4.707, 4.439, 27.033], [-5.434, 9.536, 27.03], [-7.595, 6.48, 27.032], [0.345, 5.451, 27.021], [-1.816, 2.395, 27.023], [-2.177, 4.945, 27.039], [-0.013, 8.015, 27.066], [-5.069, 6.99, 27.05], [-2.901, 10.055, 27.074], [0.711, 2.902, 27.037], [2.882, 5.966, 27.064]]}, "structure_relaxed_in_r2scan": {"lattice_angstrom": [[4.336, 6.132, 0.0], [-8.672, 6.132, 0.0], [-4.057, 3.242, 48.731]], "species": ["Zr", "Zr", "Zr", "Zr", "Zr", "Zr", "Si", "Si", "Si", "Si", "Si", "Si", "Si", "Si", "Si", "Si", "Si", "Si", "Zr", "Zr", "Zr", "Zr", "Zr", "Zr", "Sb", "Sb", "Ga", "Ga", "Ga", "Sb", "Ga", "Sb", "Ga", "Sb", "Sb", "Ga", "Sb", "Ga", "Sb", "Ga", "Sb", "Ga", "Ga", "Ga", "Sb", "Sb", "Sb", "Ga", "Sb", "Sb", "Sb", "Ga", "Ga", "Ga", "Sb", "Sb", "Sb", "Ga", "Ga", "Ga", "Sb", "Sb", "Sb", "Ga", "Ga", "Ga", "Sb", "Sb", "Sb", "Ga", "Ga", "Ga", "Sb", "Sb", "Sb", "Ga", "Ga", "Ga", "Sb", "Sb", "Sb", "Ga", "Ga", "Ga", "Ga", "Sb", "Sb", "Ga", "Sb", "Ga", "Ga", "Sb", "Ga", "Sb", "Ga", "Sb", "Sb", "Sb", "Ga", "Ga", "Ga", "Sb", "Zr", "Zr", "Zr", "Zr", "Zr", "Zr", "Si", "Si", "Si", "Si", "Si", "Si", "Si", "Si", "Si", "Si", "Si", "Si", "Zr", "Zr", "Zr", "Zr", "Zr", "Zr", "Si", "Si", "Si", "Si", "Si", "Si", "Si", "Si", "Si", "Si", "Si", "Si", "Zr", "Zr", "Zr", "Zr", "Zr", "Zr", "Si", "Si", "Si", "Si", "Si", "Si", "Si", "Si", "Si", "Si", "Si", "Si", "Zr", "Zr", "Zr", "Zr", "Zr", "Zr", "Si", "Si", "Si", "Si", "Si", "Si", "Si", "Si", "Si", "Si", "Si", "Si"], "cartesian_positions_angstrom": [[-2.834, 7.316, -19.534], [-4.991, 4.268, -19.531], [-5.705, 9.339, -19.53], [-7.852, 6.305, -19.524], [-2.058, 2.254, -19.487], [0.044, 5.22, -19.488], [-3.184, 9.876, -18.804], [-0.262, 7.804, -18.786], [2.583, 5.795, -18.769], [-2.565, 4.84, -18.486], [0.543, 2.651, -18.48], [-5.338, 6.806, -18.443], [-1.731, 8.846, -17.316], [-4.622, 10.904, -17.273], [1.158, 6.799, -17.139], [-1.011, 3.742, -17.088], [-3.942, 5.802, -16.597], [-6.744, 7.81, -16.634], [-3.566, 3.183, -16.405], [-1.349, 6.325, -16.38], [-0.668, 1.166, -16.396], [1.546, 4.297, -16.355], [-4.189, 8.441, -16.352], [-6.506, 5.167, -16.337], [-1.654, 8.725, -14.566], [-4.754, 11.077, -14.488], [0.785, 2.39, -14.25], [-3.298, 4.872, -14.167], [-1.895, 2.595, -14.139], [-0.264, 4.974, -13.952], [-4.197, 6.128, -12.204], [-6.568, 7.534, -12.113], [-4.383, 12.086, -11.901], [-2.125, 7.797, -11.797], [2.218, 7.634, -11.76], [0.003, 6.244, -11.682], [-4.3, 4.739, -9.85], [-6.548, 9.055, -9.854], [-4.399, 10.63, -9.721], [-2.189, 3.128, -9.698], [0.024, 4.557, -9.684], [-2.115, 9.334, -9.674], [-4.32, 6.152, -7.603], [4.299, 6.116, -7.6], [-6.524, 7.636, -7.608], [-2.135, 7.683, -7.592], [2.157, 7.685, -7.573], [0.02, 6.128, -7.562], [-4.336, 4.599, -5.42], [-4.336, 10.731, -5.42], [0.0, 4.599, -5.42], [-2.168, 9.198, -5.42], [-6.504, 9.198, -5.42], [-2.168, 3.066, -5.42], [-2.168, 7.665, -3.252], [-6.504, 7.665, -3.252], [-2.168, 1.533, -3.252], [-4.336, 6.132, -3.252], [-4.336, 12.264, -3.252], [0.0, 6.132, -3.252], [-4.336, 4.599, -1.084], [-4.336, 10.731, -1.084], [0.0, 4.599, -1.084], [-2.168, 9.198, -1.084], [-6.504, 9.198, -1.084], [-2.168, 3.066, -1.084], [-2.168, 7.665, 1.084], [-6.504, 7.665, 1.084], [-2.168, 1.533, 1.084], [-4.336, 6.132, 1.084], [4.336, 6.132, 1.084], [0.0, 6.132, 1.084], [-4.336, 4.599, 3.252], [-4.336, 10.731, 3.252], [0.0, 4.599, 3.252], [-2.168, 9.198, 3.252], [-6.504, 9.198, 3.252], [-2.168, 3.066, 3.252], [-2.168, 7.665, 5.42], [-6.504, 7.665, 5.42], [-2.168, 1.533, 5.42], [-4.336, 6.132, 5.42], [4.336, 6.132, 5.42], [0.0, 6.132, 5.42], [-2.154, 3.122, 7.544], [0.014, 4.63, 7.567], [-4.38, 10.697, 7.579], [-2.2, 9.211, 7.583], [-4.362, 4.611, 7.584], [-6.543, 9.159, 7.63], [0.036, 6.319, 9.59], [-2.101, 1.63, 9.698], [-4.33, 6.148, 9.762], [-2.192, 7.742, 9.786], [-4.369, 12.188, 9.76], [-6.571, 7.653, 9.857], [-4.46, 4.584, 11.928], [-0.003, 5.094, 11.886], [-1.714, 2.916, 12.015], [0.989, 2.486, 12.108], [-1.665, 8.549, 12.366], [-4.427, 11.157, 12.348], [-6.197, 5.357, 14.231], [1.823, 4.45, 14.232], [-0.398, 1.304, 14.251], [-3.957, 8.57, 14.264], [-1.073, 6.462, 14.306], [-3.28, 3.371, 14.325], [-6.498, 7.978, 14.65], [-3.634, 5.97, 14.845], [-0.737, 3.89, 14.946], [1.433, 6.965, 15.002], [-1.455, 8.999, 15.005], [-4.353, 11.06, 15.124], [0.781, 2.832, 16.408], [-5.096, 6.999, 16.428], [-2.184, 4.952, 16.487], [-0.006, 7.986, 16.603], [2.862, 5.957, 16.614], [-2.875, 10.028, 16.601], [-1.794, 2.393, 17.379], [0.346, 5.406, 17.383], [-7.589, 6.46, 17.393], [-2.554, 7.478, 17.379], [-4.698, 4.436, 17.38], [-5.425, 9.512, 17.395], [-1.45, 9.026, 19.522], [-3.622, 5.956, 19.523], [-4.34, 11.065, 19.522], [-6.507, 7.996, 19.528], [1.435, 6.972, 19.52], [-0.726, 3.905, 19.526], [-1.089, 6.463, 19.551], [-3.255, 3.396, 19.549], [-3.982, 8.5, 19.562], [-6.143, 5.443, 19.561], [1.8, 4.416, 19.557], [-0.364, 1.363, 19.555], [-0.008, 7.998, 21.708], [-2.174, 4.934, 21.712], [-2.894, 10.042, 21.712], [-5.066, 6.976, 21.719], [2.883, 5.956, 21.71], [0.717, 2.889, 21.72], [-2.536, 7.489, 22.518], [-4.704, 4.422, 22.517], [-5.425, 9.535, 22.518], [-7.596, 6.464, 22.516], [0.355, 5.446, 22.518], [-1.814, 2.379, 22.517], [-1.091, 6.47, 24.084], [-3.26, 3.403, 24.084], [-3.98, 8.512, 24.086], [-6.15, 5.445, 24.085], [1.804, 4.426, 24.086], [-0.369, 1.355, 24.084], [-3.623, 5.959, 24.886], [-1.456, 9.027, 24.898], [-6.51, 8.001, 24.885], [-4.338, 11.065, 24.897], [-0.729, 3.912, 24.873], [1.437, 6.98, 24.886], [-2.543, 7.489, 27.054], [-4.704, 4.435, 27.058], [-5.427, 9.527, 27.05], [-7.587, 6.473, 27.053], [0.35, 5.441, 27.032], [-1.811, 2.387, 27.036], [-2.168, 4.935, 27.072], [-0.006, 8.004, 27.081], [-5.066, 6.982, 27.08], [-2.896, 10.045, 27.094], [0.711, 2.897, 27.068], [2.882, 5.962, 27.077]]}}, {"contact_face": "(010)", "contact_strains_percent": [2.4, -4.0], "area_angstrom2": 79.8, "formula": "Ga40Sb39Si60Zr38", "electron_barrier_eV": 0.23, "hole_barrier_eV": 0.3, "interface_energy_J_per_m2": 0.71, "rough_electron_barriers_at_the_semiconductors_upper_and_lower_faces_from_the_field_in_its_middle_eV": [0.12, 0.35], "k_mesh": [4, 4, 1], "largest_force_eV_per_angstrom": 0.063, "relaxation_settled": true, "thickest_mixed_layer_angstrom": 0.4, "contact_atoms": 98, "contact_atoms_over_3.6_angstrom_from_the_semiconductors": 75, "structure_from_the_learned_potential": {"lattice_angstrom": [[4.336, 6.132, 0.0], [-8.672, 6.132, 0.0], [0.958, 2.247, 49.044]], "species": ["Zr", "Zr", "Zr", "Zr", "Zr", "Zr", "Si", "Si", "Si", "Si", "Si", "Si", "Si", "Si", "Si", "Si", "Si", "Si", "Zr", "Zr", "Zr", "Zr", "Zr", "Zr", "Ga", "Zr", "Sb", "Ga", "Ga", "Sb", "Ga", "Sb", "Ga", "Ga", "Sb", "Sb", "Sb", "Ga", "Sb", "Sb", "Ga", "Sb", "Ga", "Ga", "Sb", "Sb", "Sb", "Ga", "Ga", "Ga", "Sb", "Sb", "Sb", "Ga", "Ga", "Ga", "Sb", "Sb", "Sb", "Ga", "Ga", "Ga", "Sb", "Sb", "Sb", "Ga", "Ga", "Ga", "Sb", "Sb", "Sb", "Ga", "Ga", "Ga", "Sb", "Sb", "Sb", "Ga", "Ga", "Ga", "Ga", "Sb", "Ga", "Sb", "Sb", "Ga", "Ga", "Sb", "Ga", "Sb", "Sb", "Ga", "Ga", "Sb", "Ga", "Ga", "Sb", "Sb", "Sb", "Ga", "Sb", "Zr", "Sb", "Ga", "Ga", "Zr", "Zr", "Zr", "Zr", "Zr", "Zr", "Si", "Si", "Si", "Si", "Si", "Si", "Si", "Si", "Si", "Si", "Si", "Si", "Zr", "Zr", "Zr", "Zr", "Zr", "Zr", "Si", "Si", "Si", "Si", "Si", "Si", "Si", "Si", "Si", "Si", "Si", "Si", "Zr", "Zr", "Zr", "Zr", "Zr", "Zr", "Si", "Si", "Si", "Si", "Si", "Si", "Si", "Si", "Si", "Si", "Si", "Si", "Zr", "Zr", "Zr", "Zr", "Zr", "Zr", "Si", "Si", "Si", "Si", "Si", "Si", "Si", "Si", "Si", "Si", "Si", "Si"], "cartesian_positions_angstrom": [[-3.067, 2.837, -17.622], [-0.165, 0.789, -17.612], [-5.929, 4.873, -17.594], [-0.904, 5.894, -17.595], [1.997, 3.849, -17.588], [-3.771, 7.928, -17.572], [1.607, 6.428, -16.798], [-0.544, 3.331, -16.779], [-4.14, 10.486, -16.748], [-6.318, 7.447, -16.7], [-1.221, 8.444, -16.677], [-3.408, 5.351, -16.678], [-1.66, 1.829, -15.316], [0.537, 4.856, -15.314], [-7.391, 5.892, -15.24], [-2.319, 6.898, -15.198], [-5.24, 8.986, -15.159], [-4.472, 3.824, -15.123], [3.073, 5.44, -14.588], [-2.687, 9.478, -14.546], [-4.874, 6.415, -14.518], [-1.939, 4.337, -14.346], [0.847, 2.243, -14.36], [0.195, 7.374, -14.3], [1.028, 4.698, -12.82], [-5.089, 9.333, -12.407], [-1.899, 2.026, -12.311], [-4.406, 12.085, -12.164], [-3.581, 5.627, -12.159], [-2.12, 8.197, -11.981], [-1.044, 5.712, -11.956], [-6.328, 6.869, -11.892], [2.099, 2.977, -9.929], [-2.13, 2.973, -9.767], [-4.365, 10.748, -9.752], [-4.18, 4.649, -9.739], [-0.056, 4.623, -9.715], [-2.069, 9.387, -9.661], [-6.511, 7.685, -7.644], [-2.158, 7.716, -7.599], [-4.312, 6.176, -7.582], [2.156, 7.639, -7.584], [-0.021, 6.148, -7.557], [4.323, 6.161, -7.551], [-4.336, 4.599, -5.42], [-4.336, 10.731, -5.42], [0.0, 4.599, -5.42], [-2.168, 9.198, -5.42], [-6.504, 9.198, -5.42], [-2.168, 3.066, -5.42], [-2.168, 7.665, -3.252], [-6.504, 7.665, -3.252], [-2.168, 1.533, -3.252], [-4.336, 6.132, -3.252], [-4.336, 12.264, -3.252], [0.0, 6.132, -3.252], [-4.336, 4.599, -1.084], [-4.336, 10.731, -1.084], [0.0, 4.599, -1.084], [-2.168, 9.198, -1.084], [-6.504, 9.198, -1.084], [-2.168, 3.066, -1.084], [-2.168, 7.665, 1.084], [-6.504, 7.665, 1.084], [-2.168, 1.533, 1.084], [-4.336, 6.132, 1.084], [4.336, 6.132, 1.084], [0.0, 6.132, 1.084], [-4.336, 4.599, 3.252], [-4.336, 10.731, 3.252], [0.0, 4.599, 3.252], [-2.168, 9.198, 3.252], [-6.504, 9.198, 3.252], [-2.168, 3.066, 3.252], [-2.168, 7.665, 5.42], [-6.504, 7.665, 5.42], [-2.168, 1.533, 5.42], [-4.336, 6.132, 5.42], [4.336, 6.132, 5.42], [0.0, 6.132, 5.42], [2.163, 3.078, 7.562], [-4.336, 10.722, 7.579], [-2.161, 3.083, 7.588], [-4.354, 4.583, 7.608], [0.01, 4.622, 7.609], [-2.177, 9.166, 7.612], [-0.024, 0.07, 9.678], [-6.489, 7.656, 9.703], [0.023, 6.176, 9.775], [-2.212, 7.601, 9.774], [-2.162, 1.594, 9.797], [-4.367, 6.058, 9.826], [2.135, 3.132, 11.778], [-4.28, 10.744, 11.823], [-2.098, 3.159, 11.951], [-2.177, 9.055, 11.972], [0.057, 4.748, 11.995], [-4.382, 4.506, 12.023], [-6.408, 7.397, 13.797], [-8.596, 6.191, 14.185], [-2.425, 7.95, 14.449], [-5.226, 9.818, 14.496], [-1.909, 2.505, 14.554], [0.646, 5.354, 14.654], [-4.627, 4.756, 14.753], [0.735, 2.978, 16.37], [-4.921, 7.111, 16.429], [-2.085, 5.095, 16.438], [0.057, 8.12, 16.452], [2.903, 6.138, 16.481], [-2.776, 10.183, 16.518], [-7.515, 6.602, 17.168], [-5.357, 9.688, 17.181], [0.406, 5.572, 17.267], [-4.595, 4.548, 17.289], [-2.446, 7.626, 17.362], [-1.758, 2.537, 17.372], [-6.444, 8.138, 18.658], [-4.265, 11.217, 18.702], [-0.656, 4.064, 18.784], [1.488, 7.114, 18.79], [-1.361, 9.167, 18.799], [-3.534, 6.08, 18.799], [1.884, 4.55, 19.599], [-3.922, 8.658, 19.604], [-0.286, 1.495, 19.618], [-6.074, 5.602, 19.62], [-1.016, 6.605, 19.643], [-3.18, 3.539, 19.656], [-2.096, 5.075, 21.777], [0.794, 3.029, 21.756], [-4.99, 7.122, 21.757], [0.068, 8.138, 21.776], [2.961, 6.094, 21.755], [-2.822, 10.187, 21.753], [-4.632, 4.57, 21.806], [-1.729, 2.515, 21.807], [-7.516, 6.61, 21.796], [-2.466, 7.636, 21.802], [0.442, 5.579, 21.802], [-5.35, 9.676, 21.792], [-3.547, 6.1, 23.939], [-0.65, 4.052, 23.94], [-6.435, 8.142, 23.936], [-1.38, 9.166, 23.938], [1.517, 7.116, 23.938], [-4.267, 11.207, 23.933], [-3.185, 3.542, 24.774], [-0.291, 1.495, 24.777], [-6.078, 5.588, 24.775], [-1.017, 6.608, 24.774], [1.877, 4.561, 24.778], [-3.911, 8.654, 24.776], [-2.103, 5.075, 26.292], [0.791, 3.028, 26.296], [-4.995, 7.12, 26.295], [0.065, 8.141, 26.29], [2.96, 6.095, 26.294], [-2.827, 10.187, 26.293], [-1.741, 2.517, 27.132], [-7.521, 6.605, 27.139], [-4.634, 4.563, 27.13], [0.429, 5.585, 27.13], [-5.352, 9.673, 27.136], [-2.464, 7.632, 27.13], [-0.658, 4.053, 29.264], [-6.429, 8.136, 29.278], [-3.548, 6.098, 29.263], [1.512, 7.118, 29.27], [-4.262, 11.203, 29.281], [-1.38, 9.163, 29.273], [-3.187, 3.541, 29.298], [-0.292, 1.498, 29.309], [-6.07, 5.583, 29.32], [-1.014, 6.609, 29.296], [1.877, 4.564, 29.308], [-3.902, 8.654, 29.319]]}, "structure_relaxed_in_r2scan": {"lattice_angstrom": [[4.336, 6.132, 0.0], [-8.672, 6.132, 0.0], [0.949, 2.336, 49.073]], "species": ["Zr", "Zr", "Zr", "Zr", "Zr", "Zr", "Si", "Si", "Si", "Si", "Si", "Si", "Si", "Si", "Si", "Si", "Si", "Si", "Zr", "Zr", "Zr", "Zr", "Zr", "Zr", "Ga", "Zr", "Sb", "Ga", "Ga", "Sb", "Ga", "Sb", "Ga", "Ga", "Sb", "Sb", "Sb", "Ga", "Sb", "Sb", "Ga", "Sb", "Ga", "Ga", "Sb", "Sb", "Sb", "Ga", "Ga", "Ga", "Sb", "Sb", "Sb", "Ga", "Ga", "Ga", "Sb", "Sb", "Sb", "Ga", "Ga", "Ga", "Sb", "Sb", "Sb", "Ga", "Ga", "Ga", "Sb", "Sb", "Sb", "Ga", "Ga", "Ga", "Sb", "Sb", "Sb", "Ga", "Ga", "Ga", "Ga", "Sb", "Ga", "Sb", "Sb", "Ga", "Ga", "Sb", "Ga", "Sb", "Sb", "Ga", "Ga", "Sb", "Ga", "Ga", "Sb", "Sb", "Sb", "Ga", "Sb", "Zr", "Sb", "Ga", "Ga", "Zr", "Zr", "Zr", "Zr", "Zr", "Zr", "Si", "Si", "Si", "Si", "Si", "Si", "Si", "Si", "Si", "Si", "Si", "Si", "Zr", "Zr", "Zr", "Zr", "Zr", "Zr", "Si", "Si", "Si", "Si", "Si", "Si", "Si", "Si", "Si", "Si", "Si", "Si", "Zr", "Zr", "Zr", "Zr", "Zr", "Zr", "Si", "Si", "Si", "Si", "Si", "Si", "Si", "Si", "Si", "Si", "Si", "Si", "Zr", "Zr", "Zr", "Zr", "Zr", "Zr", "Si", "Si", "Si", "Si", "Si", "Si", "Si", "Si", "Si", "Si", "Si", "Si"], "cartesian_positions_angstrom": [[-3.054, 2.746, -17.623], [-0.161, 0.703, -17.612], [-5.917, 4.778, -17.599], [-0.889, 5.797, -17.609], [1.997, 3.749, -17.595], [-3.767, 7.828, -17.589], [1.628, 6.333, -16.808], [-0.55, 3.251, -16.753], [-4.126, 10.381, -16.78], [-6.301, 7.336, -16.698], [-1.212, 8.342, -16.669], [-3.389, 5.269, -16.663], [-1.634, 1.724, -15.257], [0.542, 4.791, -15.295], [-7.373, 5.792, -15.194], [-2.287, 6.8, -15.16], [-5.216, 8.882, -15.189], [-4.46, 3.741, -15.14], [3.097, 5.304, -14.672], [-2.692, 9.367, -14.572], [-4.845, 6.323, -14.506], [-1.94, 4.269, -14.306], [0.874, 2.206, -14.377], [0.235, 7.3, -14.257], [1.154, 4.661, -12.812], [-5.026, 9.352, -12.377], [-2.019, 2.137, -12.183], [-4.658, 12.262, -12.176], [-3.494, 5.615, -12.133], [-2.083, 8.172, -11.991], [-0.927, 5.676, -11.948], [-6.404, 6.861, -12.03], [2.091, 3.035, -9.975], [-2.176, 3.037, -9.675], [-4.352, 10.814, -9.792], [-4.186, 4.731, -9.706], [-0.073, 4.622, -9.64], [-2.057, 9.422, -9.684], [-6.522, 7.728, -7.669], [-2.166, 7.751, -7.597], [-4.331, 6.224, -7.552], [2.146, 7.64, -7.55], [-0.038, 6.177, -7.527], [4.325, 6.173, -7.549], [-4.336, 4.599, -5.42], [-4.336, 10.731, -5.42], [0.0, 4.599, -5.42], [-2.168, 9.198, -5.42], [-6.504, 9.198, -5.42], [-2.168, 3.066, -5.42], [-2.168, 7.665, -3.252], [-6.504, 7.665, -3.252], [-2.168, 1.533, -3.252], [-4.336, 6.132, -3.252], [-4.336, 12.264, -3.252], [0.0, 6.132, -3.252], [-4.336, 4.599, -1.084], [-4.336, 10.731, -1.084], [0.0, 4.599, -1.084], [-2.168, 9.198, -1.084], [-6.504, 9.198, -1.084], [-2.168, 3.066, -1.084], [-2.168, 7.665, 1.084], [-6.504, 7.665, 1.084], [-2.168, 1.533, 1.084], [-4.336, 6.132, 1.084], [4.336, 6.132, 1.084], [0.0, 6.132, 1.084], [-4.336, 4.599, 3.252], [-4.336, 10.731, 3.252], [0.0, 4.599, 3.252], [-2.168, 9.198, 3.252], [-6.504, 9.198, 3.252], [-2.168, 3.066, 3.252], [-2.168, 7.665, 5.42], [-6.504, 7.665, 5.42], [-2.168, 1.533, 5.42], [-4.336, 6.132, 5.42], [4.336, 6.132, 5.42], [0.0, 6.132, 5.42], [2.163, 3.071, 7.569], [-4.338, 10.725, 7.576], [-2.162, 3.092, 7.59], [-4.358, 4.587, 7.616], [0.015, 4.63, 7.62], [-2.183, 9.167, 7.605], [-0.032, 0.067, 9.677], [-6.492, 7.652, 9.721], [0.028, 6.19, 9.785], [-2.212, 7.593, 9.754], [-2.156, 1.613, 9.796], [-4.368, 6.05, 9.842], [2.11, 3.141, 11.788], [-4.301, 10.739, 11.796], [-2.078, 3.168, 11.963], [-2.215, 9.052, 11.949], [0.045, 4.792, 12.044], [-4.393, 4.486, 12.048], [-6.345, 7.355, 13.78], [-8.561, 6.177, 14.187], [-2.445, 7.984, 14.452], [-5.241, 9.832, 14.472], [-1.875, 2.493, 14.582], [0.845, 5.266, 14.645], [-4.693, 4.829, 14.732], [0.761, 2.976, 16.352], [-4.922, 7.124, 16.398], [-2.109, 5.093, 16.384], [0.052, 8.116, 16.432], [2.914, 6.16, 16.443], [-2.786, 10.186, 16.487], [-7.509, 6.6, 17.122], [-5.353, 9.692, 17.166], [0.393, 5.572, 17.183], [-4.597, 4.548, 17.247], [-2.447, 7.62, 17.319], [-1.771, 2.546, 17.359], [-6.434, 8.134, 18.638], [-4.266, 11.22, 18.668], [-0.648, 4.072, 18.739], [1.478, 7.1, 18.755], [-1.359, 9.165, 18.751], [-3.533, 6.064, 18.753], [1.883, 4.551, 19.546], [-3.919, 8.655, 19.566], [-0.291, 1.5, 19.577], [-6.07, 5.588, 19.574], [-1.014, 6.595, 19.602], [-3.183, 3.532, 19.617], [-2.095, 5.068, 21.747], [0.79, 3.023, 21.731], [-4.987, 7.118, 21.733], [0.066, 8.136, 21.749], [2.965, 6.095, 21.732], [-2.824, 10.182, 21.733], [-4.634, 4.567, 21.772], [-1.734, 2.513, 21.773], [-7.515, 6.604, 21.755], [-2.47, 7.627, 21.758], [0.436, 5.573, 21.762], [-5.357, 9.673, 21.75], [-3.548, 6.096, 23.909], [-0.649, 4.047, 23.91], [-6.434, 8.137, 23.904], [-1.38, 9.16, 23.907], [1.518, 7.11, 23.91], [-4.269, 11.204, 23.902], [-3.183, 3.537, 24.786], [-0.289, 1.492, 24.786], [-6.076, 5.585, 24.788], [-1.016, 6.604, 24.781], [1.878, 4.558, 24.79], [-3.907, 8.647, 24.785], [-2.099, 5.071, 26.271], [0.795, 3.024, 26.274], [-4.992, 7.117, 26.277], [0.069, 8.136, 26.271], [2.964, 6.091, 26.274], [-2.824, 10.183, 26.272], [-1.737, 2.515, 27.147], [-7.517, 6.603, 27.156], [-4.631, 4.559, 27.143], [0.432, 5.581, 27.143], [-5.35, 9.67, 27.152], [-2.461, 7.627, 27.141], [-0.653, 4.052, 29.288], [-6.428, 8.135, 29.3], [-3.544, 6.092, 29.29], [1.509, 7.116, 29.297], [-4.264, 11.192, 29.301], [-1.378, 9.156, 29.296], [-3.189, 3.541, 29.31], [-0.292, 1.493, 29.322], [-6.066, 5.578, 29.333], [-1.016, 6.604, 29.309], [1.879, 4.554, 29.323], [-3.906, 8.649, 29.332]]}}, {"contact_face": "(110)", "contact_strains_percent": [-1.9, -3.5], "area_angstrom2": 79.8, "formula": "Ga42Sb42Si40Zr25", "electron_barrier_eV": 0.3, "hole_barrier_eV": 0.24, "interface_energy_J_per_m2": 0.76, "k_mesh": [4, 4, 1], "largest_force_eV_per_angstrom": 0.058, "relaxation_settled": true, "thickest_mixed_layer_angstrom": 0.0, "contact_atoms": 65, "contact_atoms_over_3.6_angstrom_from_the_semiconductors": 45, "structure_from_the_learned_potential": {"lattice_angstrom": [[4.336, 6.132, 0.0], [-8.672, 6.132, 0.0], [5.045, -1.427, 44.108]], "species": ["Si", "Si", "Si", "Si", "Si", "Si", "Si", "Si", "Si", "Zr", "Zr", "Zr", "Zr", "Zr", "Zr", "Si", "Si", "Zr", "Ga", "Ga", "Sb", "Sb", "Sb", "Sb", "Ga", "Sb", "Sb", "Ga", "Ga", "Ga", "Ga", "Sb", "Sb", "Ga", "Sb", "Sb", "Sb", "Ga", "Sb", "Ga", "Ga", "Sb", "Sb", "Sb", "Ga", "Ga", "Ga", "Sb", "Sb", "Sb", "Ga", "Ga", "Ga", "Sb", "Sb", "Sb", "Ga", "Ga", "Ga", "Sb", "Sb", "Sb", "Ga", "Ga", "Ga", "Sb", "Sb", "Sb", "Ga", "Ga", "Ga", "Sb", "Sb", "Sb", "Ga", "Ga", "Ga", "Ga", "Ga", "Sb", "Sb", "Ga", "Sb", "Sb", "Ga", "Sb", "Ga", "Sb", "Ga", "Ga", "Ga", "Ga", "Sb", "Sb", "Sb", "Sb", "Sb", "Ga", "Sb", "Ga", "Ga", "Ga", "Si", "Si", "Zr", "Zr", "Zr", "Zr", "Zr", "Zr", "Si", "Si", "Si", "Si", "Si", "Si", "Si", "Si", "Si", "Si", "Si", "Si", "Zr", "Zr", "Zr", "Zr", "Zr", "Zr", "Si", "Si", "Si", "Si", "Si", "Si", "Si", "Si", "Si", "Si", "Si", "Si", "Zr", "Zr", "Zr", "Zr", "Zr", "Zr", "Si", "Si", "Si"], "cartesian_positions_angstrom": [[-4.164, 7.963, -18.483], [-1.286, 5.894, -18.472], [1.639, 3.879, -18.474], [-6.48, 7.737, -18.11], [-0.729, 3.65, -18.106], [-3.619, 5.672, -18.016], [-2.265, 10.608, -17.401], [3.474, 6.484, -17.403], [0.594, 8.531, -17.341], [-2.045, 7.877, -16.946], [0.852, 5.828, -16.881], [-4.892, 9.922, -16.815], [0.585, 2.474, -16.205], [-5.16, 6.645, -16.096], [-2.281, 4.445, -16.054], [-7.759, 5.938, -15.818], [-1.952, 1.729, -15.707], [0.101, 7.835, -14.436], [-2.614, 8.705, -14.419], [-6.282, 9.106, -14.209], [0.005, 4.703, -14.199], [-4.533, 4.6, -14.134], [-4.217, 10.712, -13.77], [-2.222, 1.696, -12.115], [-4.317, 6.049, -11.942], [-2.115, 7.575, -11.96], [-6.414, 7.722, -11.923], [0.125, 6.071, -11.848], [-0.035, 0.227, -11.801], [-2.158, 9.21, -9.822], [-2.227, 3.024, -9.81], [-4.318, 10.789, -9.748], [-4.339, 4.602, -9.738], [-6.458, 9.23, -9.75], [-0.013, 4.533, -9.737], [-2.171, 7.681, -7.62], [2.168, 7.66, -7.605], [-0.006, 6.132, -7.597], [-6.489, 7.678, -7.59], [-4.33, 6.138, -7.577], [-4.322, 12.279, -7.566], [-4.336, 4.599, -5.42], [-4.336, 10.731, -5.42], [0.0, 4.599, -5.42], [-2.168, 9.198, -5.42], [-6.504, 9.198, -5.42], [-2.168, 3.066, -5.42], [-2.168, 7.665, -3.252], [-6.504, 7.665, -3.252], [-2.168, 1.533, -3.252], [-4.336, 6.132, -3.252], [-4.336, 12.264, -3.252], [0.0, 6.132, -3.252], [-4.336, 4.599, -1.084], [-4.336, 10.731, -1.084], [0.0, 4.599, -1.084], [-2.168, 9.198, -1.084], [-6.504, 9.198, -1.084], [-2.168, 3.066, -1.084], [-2.168, 7.665, 1.084], [-6.504, 7.665, 1.084], [-2.168, 1.533, 1.084], [-4.336, 6.132, 1.084], [4.336, 6.132, 1.084], [0.0, 6.132, 1.084], [-4.336, 4.599, 3.252], [-4.336, 10.731, 3.252], [0.0, 4.599, 3.252], [-2.168, 9.198, 3.252], [-6.504, 9.198, 3.252], [-2.168, 3.066, 3.252], [-2.168, 7.665, 5.42], [-6.504, 7.665, 5.42], [-2.168, 1.533, 5.42], [-4.336, 6.132, 5.42], [4.336, 6.132, 5.42], [0.0, 6.132, 5.42], [-2.194, 3.065, 7.565], [-2.16, 9.22, 7.563], [-4.329, 10.738, 7.592], [-0.02, 4.576, 7.6], [-6.498, 9.195, 7.604], [-4.336, 4.629, 7.635], [2.131, 7.566, 9.646], [-8.644, 6.152, 9.752], [-2.174, 7.712, 9.741], [-0.071, 6.117, 9.771], [-6.489, 7.706, 9.816], [-4.33, 6.175, 9.837], [-2.242, 3.07, 11.659], [-2.128, 9.289, 11.866], [2.158, 3.174, 11.95], [-4.295, 10.821, 11.948], [-0.076, 4.578, 11.97], [-4.294, 4.659, 12.067], [-2.607, 7.727, 13.976], [-1.972, 1.752, 14.005], [-8.526, 6.272, 14.09], [-6.566, 8.11, 14.352], [-0.887, 4.239, 14.541], [-3.627, 5.063, 14.681], [-1.439, 9.264, 15.687], [-4.621, 10.961, 15.998], [1.088, 6.871, 16.006], [-4.375, 8.238, 16.301], [-1.519, 6.248, 16.355], [1.402, 4.184, 16.342], [-1.726, 2.865, 17.05], [-7.497, 6.928, 17.071], [-4.591, 4.919, 17.253], [-2.895, 10.349, 17.576], [2.882, 6.276, 17.584], [-0.013, 8.336, 17.612], [-5.921, 9.179, 18.287], [-3.035, 7.137, 18.308], [-0.134, 5.07, 18.309], [0.406, 2.785, 18.667], [-5.38, 6.93, 18.707], [-2.44, 4.851, 18.721], [1.724, 7.72, 19.433], [-1.172, 9.75, 19.495], [-4.046, 11.796, 19.44], [1.971, 4.995, 19.957], [-0.92, 7.033, 19.968], [-3.821, 9.084, 19.969], [-1.174, 3.597, 20.725], [-4.078, 5.652, 20.722], [-6.975, 7.7, 20.726], [-0.932, 0.886, 21.256], [-3.816, 2.938, 21.271], [-6.716, 4.985, 21.272], [0.376, 5.81, 21.966], [-2.526, 7.842, 21.974], [-5.409, 9.897, 21.968], [0.946, 3.553, 22.361], [-1.952, 5.582, 22.367], [-4.85, 7.63, 22.371], [-2.087, 2.309, 23.073], [-4.993, 4.357, 23.078], [-7.882, 6.404, 23.079], [2.491, 5.734, 23.62], [-0.398, 7.779, 23.608], [-3.292, 9.818, 23.618], [-0.654, 4.34, 24.362], [-3.564, 6.373, 24.374], [-6.457, 8.441, 24.369], [-0.4, 1.622, 24.917], [-3.266, 3.638, 24.933], [-6.231, 5.733, 24.915]]}, "structure_relaxed_in_r2scan": {"lattice_angstrom": [[4.336, 6.132, 0.0], [-8.672, 6.132, 0.0], [5.043, -1.447, 44.062]], "species": ["Si", "Si", "Si", "Si", "Si", "Si", "Si", "Si", "Si", "Zr", "Zr", "Zr", "Zr", "Zr", "Zr", "Si", "Si", "Zr", "Ga", "Ga", "Sb", "Sb", "Sb", "Sb", "Ga", "Sb", "Sb", "Ga", "Ga", "Ga", "Ga", "Sb", "Sb", "Ga", "Sb", "Sb", "Sb", "Ga", "Sb", "Ga", "Ga", "Sb", "Sb", "Sb", "Ga", "Ga", "Ga", "Sb", "Sb", "Sb", "Ga", "Ga", "Ga", "Sb", "Sb", "Sb", "Ga", "Ga", "Ga", "Sb", "Sb", "Sb", "Ga", "Ga", "Ga", "Sb", "Sb", "Sb", "Ga", "Ga", "Ga", "Sb", "Sb", "Sb", "Ga", "Ga", "Ga", "Ga", "Ga", "Sb", "Sb", "Ga", "Sb", "Sb", "Ga", "Sb", "Ga", "Sb", "Ga", "Ga", "Ga", "Ga", "Sb", "Sb", "Sb", "Sb", "Sb", "Ga", "Sb", "Ga", "Ga", "Ga", "Si", "Si", "Zr", "Zr", "Zr", "Zr", "Zr", "Zr", "Si", "Si", "Si", "Si", "Si", "Si", "Si", "Si", "Si", "Si", "Si", "Si", "Zr", "Zr", "Zr", "Zr", "Zr", "Zr", "Si", "Si", "Si", "Si", "Si", "Si", "Si", "Si", "Si", "Si", "Si", "Si", "Zr", "Zr", "Zr", "Zr", "Zr", "Zr", "Si", "Si", "Si"], "cartesian_positions_angstrom": [[-4.164, 7.942, -18.447], [-1.306, 5.89, -18.451], [1.628, 3.88, -18.432], [-6.483, 7.756, -18.078], [-0.729, 3.654, -18.079], [-3.627, 5.668, -17.986], [-2.239, 10.623, -17.358], [3.479, 6.488, -17.377], [0.579, 8.573, -17.305], [-2.035, 7.896, -16.964], [0.844, 5.852, -16.889], [-4.878, 9.928, -16.802], [0.561, 2.471, -16.17], [-5.173, 6.638, -16.065], [-2.291, 4.421, -16.041], [-7.765, 5.958, -15.774], [-1.968, 1.727, -15.695], [0.061, 7.807, -14.482], [-2.68, 8.643, -14.442], [-6.246, 9.085, -14.209], [0.056, 4.704, -14.227], [-4.549, 4.574, -14.118], [-4.216, 10.702, -13.753], [-2.215, 1.725, -12.127], [-4.284, 6.014, -11.922], [-2.128, 7.594, -11.963], [-6.382, 7.701, -11.924], [0.128, 6.108, -11.834], [-0.029, 0.254, -11.804], [-2.166, 9.201, -9.812], [-2.221, 2.999, -9.798], [-4.315, 10.798, -9.756], [-4.337, 4.583, -9.71], [-6.459, 9.232, -9.766], [-0.02, 4.532, -9.74], [-2.172, 7.682, -7.616], [2.173, 7.656, -7.592], [-0.006, 6.13, -7.6], [-6.486, 7.688, -7.596], [-4.333, 6.137, -7.574], [-4.317, 12.277, -7.568], [-4.336, 4.599, -5.42], [-4.336, 10.731, -5.42], [0.0, 4.599, -5.42], [-2.168, 9.198, -5.42], [-6.504, 9.198, -5.42], [-2.168, 3.066, -5.42], [-2.168, 7.665, -3.252], [-6.504, 7.665, -3.252], [-2.168, 1.533, -3.252], [-4.336, 6.132, -3.252], [-4.336, 12.264, -3.252], [0.0, 6.132, -3.252], [-4.336, 4.599, -1.084], [-4.336, 10.731, -1.084], [0.0, 4.599, -1.084], [-2.168, 9.198, -1.084], [-6.504, 9.198, -1.084], [-2.168, 3.066, -1.084], [-2.168, 7.665, 1.084], [-6.504, 7.665, 1.084], [-2.168, 1.533, 1.084], [-4.336, 6.132, 1.084], [4.336, 6.132, 1.084], [0.0, 6.132, 1.084], [-4.336, 4.599, 3.252], [-4.336, 10.731, 3.252], [0.0, 4.599, 3.252], [-2.168, 9.198, 3.252], [-6.504, 9.198, 3.252], [-2.168, 3.066, 3.252], [-2.168, 7.665, 5.42], [-6.504, 7.665, 5.42], [-2.168, 1.533, 5.42], [-4.336, 6.132, 5.42], [4.336, 6.132, 5.42], [0.0, 6.132, 5.42], [-2.197, 3.066, 7.562], [-2.16, 9.221, 7.56], [-4.328, 10.741, 7.592], [-0.018, 4.577, 7.604], [-6.499, 9.192, 7.613], [-4.335, 4.635, 7.635], [2.128, 7.551, 9.631], [-8.643, 6.145, 9.753], [-2.166, 7.71, 9.728], [-0.073, 6.1, 9.78], [-6.485, 7.699, 9.82], [-4.323, 6.173, 9.834], [-2.226, 3.066, 11.631], [-2.124, 9.295, 11.84], [2.164, 3.143, 11.976], [-4.294, 10.814, 11.949], [-0.068, 4.56, 11.975], [-4.276, 4.651, 12.048], [-2.586, 7.758, 13.946], [-1.956, 1.743, 14.004], [-8.52, 6.277, 14.09], [-6.567, 8.076, 14.385], [-0.91, 4.24, 14.559], [-3.633, 5.117, 14.654], [-1.461, 9.282, 15.672], [-4.614, 10.975, 15.983], [1.098, 6.898, 15.983], [-4.35, 8.258, 16.284], [-1.51, 6.264, 16.33], [1.427, 4.218, 16.312], [-1.735, 2.856, 17.064], [-7.471, 6.915, 17.084], [-4.584, 4.925, 17.227], [-2.894, 10.341, 17.552], [2.888, 6.28, 17.565], [-0.025, 8.332, 17.579], [-5.921, 9.158, 18.261], [-3.013, 7.151, 18.276], [-0.137, 5.065, 18.267], [0.421, 2.8, 18.63], [-5.347, 6.923, 18.688], [-2.441, 4.875, 18.687], [1.72, 7.715, 19.402], [-1.176, 9.738, 19.452], [-4.045, 11.793, 19.421], [1.967, 4.985, 19.924], [-0.921, 7.026, 19.952], [-3.821, 9.075, 19.953], [-1.176, 3.593, 20.694], [-4.077, 5.637, 20.705], [-6.97, 7.687, 20.695], [-0.94, 0.876, 21.23], [-3.82, 2.923, 21.249], [-6.724, 4.972, 21.252], [0.369, 5.787, 21.94], [-2.528, 7.829, 21.952], [-5.421, 9.876, 21.944], [0.938, 3.533, 22.335], [-1.951, 5.568, 22.344], [-4.855, 7.613, 22.348], [-2.091, 2.305, 23.045], [-4.985, 4.344, 23.063], [-7.881, 6.393, 23.049], [2.487, 5.725, 23.582], [-0.405, 7.762, 23.588], [-3.295, 9.801, 23.593], [-0.655, 4.338, 24.338], [-3.562, 6.37, 24.35], [-6.461, 8.429, 24.342], [-0.411, 1.615, 24.889], [-3.27, 3.628, 24.906], [-6.234, 5.729, 24.891]]}}], "notes_on_the_results": {"notes": ["at electron barriers under 0.20 eV the Fermi level is inside r²SCAN's own conduction band, whose electrons may hold the barrier up", "the search could add or remove atoms at the chemical potentials given, as if from a reservoir, and the interface energy includes what that gained; had the two crystals been their only source, with pure elements left over, the same cells would give 1.32 J/m², or less if those elements reacted in turn", "the calculated gap is 0.2 to 0.4 eV narrower than the measured one"]}, "run_times": ["structure search with the learned potential PET-MAD, 4 runs (91 to 177 atoms): 545 to 1,008 s each on 16 vCPUs (AMD EPYC, Intel Xeon).", "r²SCAN relaxation in our DFT code, 3 runs (149 to 177 atoms): 215 to 453 s each on 16 vCPUs (AMD EPYC).", "r²SCAN single point in our DFT code (174 atoms): 618 s on 60 vCPUs (Intel Xeon).", "r²SCAN single point in our DFT code, 2 runs (149 to 177 atoms): 127 to 461 s each on 60 vCPUs (AMD EPYC, Intel Xeon)."]}